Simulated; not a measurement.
{"material": "amorphous Sn₀.₆Sc₀.₄O₁.₈ on 4H-SiC", "family": "amorphous insulators on GaN and silicon carbide", "design": {"channel": "4H-SiC", "host": "Sn", "guest": "Sc", "share": 0.4, "nitrogen": 0}, "what": "one periodic stack of amorphous Sn₀.₆Sc₀.₄O₁.₈ and 4H-SiC(0001), with two interfaces", "formula": "Sc14Sn21C120H24O75Si120", "method": "Quenched from the melt with the learned potential PET-MAD, and partly relaxed in r²SCAN with the channel's inner planes held. The barriers use this stack's line-up, HSE06 edges for the channel, and dielectric-dependent PBE0 edges for the vibrating glass. The channel is two mirrored halves, whose backs are capped with hydrogen and face each other across a gap.", "check_against_measurements": {"summary": "Barriers for holes were compared with 18 photoemission values from three groups, mostly of simple oxides on GaN. A change of insulator within one group's values was 0.63 eV off, against 1.03 eV for predicting no change, but among the metal oxides alone it was hardly better than predicting no change. Barriers for electrons failed the same check (1.6 eV off, no better than no change), and oxynitrides, the interface's own dipole and the other properties are unchecked.", "properties": {"barrier for holes": {"bar": "missed, with an error in a change of 0.63 eV, where 0.5 was allowed and predicting no change gives 1.03", "least_change_taken_as_resolved": "0.65 eV"}}, "failed": {"barrier for electrons": "an error in a change of 1.63 eV, against a bar of 0.50 and 1.60 for predicting no change"}}, "known_limit": "Against 12 measured cases on GaN and SiC, ten of this method's conduction edges were within about 0.8 eV, as often high as low. MgO's was about 3 eV too low, and that of an oxide of Al and Ti 1.5 eV too high. So a change in the barrier for electrons between insulators was no better than predicting none.", "caveats": ["By our own rule, a cell is partly crystallised if its cations' strongest Bragg peak is over half a perfect crystal's. Glassy ones have 0.15 to 0.4 of it, and some lie between.", "The hybrid's gaps of these glasses can miss those of real films by about 2 eV either way. Silica's is 9.9 eV against a measured 8.9 (Afanas'ev and Stesmans, 2000), and MgO's barriers on GaN are 2.3 eV for holes and 0.1 for electrons, against a measured 1.2 and 2.8 (Supardan and colleagues, 2019)."], "quench_ps": 14.1, "partly_crystallised": false, "strongest_bragg_peak_of_the_cations": 0.353, "barriers_ev": {"electrons": -1.217, "holes": 2.052}, "r2scan_gap_at_one_k_point_ev": 1.641, "largest_force_left_ev_angstrom": 0.079, "structure_from_learned_potential": {"lattice_angstrom": [[9.228, 5.328, 0.0], [-9.228, 5.328, 0.0], [0.0, 0.0, 43.861]], "sites_fractional": [["Si", 0.9977, 0.4995, 0.6269], ["Si", 0.1636, 0.8368, 0.6275], ["Si", 0.9966, 0.0011, 0.6247], ["Si", 0.1666, 0.3371, 0.6248], ["Si", 0.3331, 0.6715, 0.6258], ["Si", 0.3284, 0.1679, 0.6257], ["Si", 0.499, 0.5027, 0.6243], ["Si", 0.6614, 0.8336, 0.6237], ["Si", 0.4982, 0.0017, 0.6249], ["Si", 0.6656, 0.3351, 0.6239], ["Si", 0.8306, 0.6686, 0.6253], ["Si", 0.8309, 0.167, 0.6239], ["C", 0.1636, 0.6688, 0.6125], ["C", 0.3299, 0.0016, 0.6118], ["C", 0.1639, 0.1678, 0.6105], ["C", 0.3338, 0.5045, 0.6106], ["C", 0.4973, 0.8356, 0.6098], ["C", 0.497, 0.3338, 0.6111], ["C", 0.6649, 0.6678, 0.6102], ["C", 0.8305, 0.9997, 0.6103], ["C", 0.6644, 0.1685, 0.6101], ["C", 0.833, 0.5023, 0.611], ["C", 0.9983, 0.8343, 0.6112], ["C", 0.9987, 0.3354, 0.6108], ["Si", 0.1658, 0.6671, 0.5684], ["Si", 0.3322, 1.0, 0.5681], ["Si", 0.1661, 0.1667, 0.5676], ["Si", 0.3336, 0.5012, 0.5676], ["Si", 0.4993, 0.8335, 0.5673], ["Si", 0.4991, 0.333, 0.5675], ["Si", 0.6663, 0.6667, 0.5673], ["Si", 0.833, 1.0, 0.5673], ["Si", 0.6662, 0.1669, 0.5673], ["Si", 0.8338, 0.5006, 0.5677], ["Si", 0.0, 0.8332, 0.5679], ["Si", 0.9999, 0.3341, 0.5677], ["C", 0.1667, 0.5, 0.5532], ["C", 0.3333, 0.8333, 0.5532], ["C", 0.1667, 1.0, 0.5532], ["C", 0.3333, 0.3333, 0.5532], ["C", 0.5, 0.6667, 0.5532], ["C", 0.5, 0.1667, 0.5532], ["C", 0.6667, 0.5, 0.5532], ["C", 0.8333, 0.8333, 0.5532], ["C", 0.6667, 1.0, 0.5532], ["C", 0.8333, 0.3333, 0.5532], ["C", 0.0, 0.6667, 0.5532], ["C", 0.0, 0.1667, 0.5532], ["Si", 0.1667, 0.5, 0.51], ["Si", 0.3333, 0.8333, 0.51], ["Si", 0.1667, 1.0, 0.51], ["Si", 0.3333, 0.3333, 0.51], ["Si", 0.5, 0.6667, 0.51], ["Si", 0.5, 0.1667, 0.51], ["Si", 0.6667, 0.5, 0.51], ["Si", 0.8333, 0.8333, 0.51], ["Si", 0.6667, 1.0, 0.51], ["Si", 0.8333, 0.3333, 0.51], ["Si", 0.0, 0.6667, 0.51], ["Si", 0.0, 0.1667, 0.51], ["C", 0.1667, 0.6667, 0.4956], ["C", 0.3333, 0.0, 0.4956], ["C", 0.1667, 0.1667, 0.4956], ["C", 0.3333, 0.5, 0.4956], ["C", 0.5, 0.8333, 0.4956], ["C", 0.5, 0.3333, 0.4956], ["C", 0.6667, 0.6667, 0.4956], ["C", 0.8333, 0.0, 0.4956], ["C", 0.6667, 0.1667, 0.4956], ["C", 0.8333, 0.5, 0.4956], ["C", 0.0, 0.8333, 0.4956], ["C", 0.0, 0.3333, 0.4956], ["Si", 0.1667, 0.6667, 0.4526], ["Si", 0.3333, 0.0, 0.4526], ["Si", 0.1667, 0.1667, 0.4526], ["Si", 0.3333, 0.5, 0.4526], ["Si", 0.5, 0.8333, 0.4526], ["Si", 0.5, 0.3333, 0.4526], ["Si", 0.6667, 0.6667, 0.4526], ["Si", 0.8333, 0.0, 0.4526], ["Si", 0.6667, 0.1667, 0.4526], ["Si", 0.8333, 0.5, 0.4526], ["Si", 0.0, 0.8333, 0.4526], ["Si", 0.0, 0.3333, 0.4526], ["C", 1.0, 0.5, 0.4384], ["C", 0.1667, 0.8333, 0.4384], ["C", 0.0, 0.0, 0.4384], ["C", 0.1667, 0.3333, 0.4384], ["C", 0.3333, 0.6667, 0.4384], ["C", 0.3333, 0.1667, 0.4384], ["C", 0.5, 0.5, 0.4384], ["C", 0.6667, 0.8333, 0.4384], ["C", 0.5, 1.0, 0.4384], ["C", 0.6667, 0.3333, 0.4384], ["C", 0.8333, 0.6667, 0.4384], ["C", 0.8333, 0.1667, 0.4384], ["Si", 1.0, 0.5, 0.3952], ["Si", 0.1667, 0.8333, 0.3952], ["Si", 0.0, 0.0, 0.3952], ["Si", 0.1667, 0.3333, 0.3952], ["Si", 0.3333, 0.6667, 0.3952], ["Si", 0.3333, 0.1667, 0.3952], ["Si", 0.5, 0.5, 0.3952], ["Si", 0.6667, 0.8333, 0.3952], ["Si", 0.5, 1.0, 0.3952], ["Si", 0.6667, 0.3333, 0.3952], ["Si", 0.8333, 0.6667, 0.3952], ["Si", 0.8333, 0.1667, 0.3952], ["C", 0.1667, 0.6667, 0.3808], ["C", 0.3333, 0.0, 0.3808], ["C", 0.1667, 0.1667, 0.3808], ["C", 0.3333, 0.5, 0.3808], ["C", 0.5, 0.8333, 0.3808], ["C", 0.5, 0.3333, 0.3808], ["C", 0.6667, 0.6667, 0.3808], ["C", 0.8333, 0.0, 0.3808], ["C", 0.6667, 0.1667, 0.3808], ["C", 0.8333, 0.5, 0.3808], ["C", 0.0, 0.8333, 0.3808], ["C", 0.0, 0.3333, 0.3808], ["H", 0.1667, 0.6667, 0.3564], ["H", 0.3333, 0.0, 0.3564], ["H", 0.1667, 0.1667, 0.3564], ["H", 0.3333, 0.5, 0.3564], ["H", 0.5, 0.8333, 0.3564], ["H", 0.5, 0.3333, 0.3564], ["H", 0.6667, 0.6667, 0.3564], ["H", 0.8333, 0.0, 0.3564], ["H", 0.6667, 0.1667, 0.3564], ["H", 0.8333, 0.5, 0.3564], ["H", 0.0, 0.8333, 0.3564], ["H", 0.0, 0.3333, 0.3564], ["Si", 0.0021, 0.5078, 0.9995], ["Si", 0.1679, 0.8422, 0.0001], ["Si", 1.0, 0.007, 0.9984], ["Si", 0.1695, 0.3425, 0.9991], ["Si", 0.3324, 0.6743, 0.9999], ["Si", 0.3364, 0.1741, 0.0], ["Si", 0.4978, 0.5066, 0.0019], ["Si", 0.6673, 0.8389, 0.999], ["Si", 0.5012, 0.0044, 0.9989], ["Si", 0.6676, 0.3379, 0.9993], ["Si", 0.8301, 0.6706, 0.9981], ["Si", 0.8347, 0.1745, 0.0002], ["C", 0.1666, 0.6734, 0.0145], ["C", 0.3361, 0.0065, 0.0143], ["C", 0.1677, 0.1726, 0.0135], ["C", 0.3324, 0.507, 0.015], ["C", 0.5017, 0.8384, 0.0139], ["C", 0.5024, 0.3399, 0.0143], ["C", 0.6673, 0.6729, 0.014], ["C", 0.833, 0.0051, 0.0136], ["C", 0.6664, 0.1713, 0.0141], ["C", 0.8332, 0.5053, 0.0134], ["C", 0.9974, 0.8375, 0.0132], ["C", 0.0017, 0.34, 0.0141], ["Si", 0.1665, 0.6676, 0.0572], ["Si", 0.334, 0.001, 0.0572], ["Si", 0.1666, 0.1675, 0.0568], ["Si", 0.3327, 0.501, 0.0576], ["Si", 0.5005, 0.8342, 0.057], ["Si", 0.5005, 0.3341, 0.0573], ["Si", 0.6673, 0.6682, 0.0572], ["Si", 0.8332, 0.0006, 0.0569], ["Si", 0.6664, 0.1673, 0.0571], ["Si", 0.8333, 0.501, 0.0568], ["Si", 0.9992, 0.8338, 0.0567], ["Si", 0.0005, 0.3345, 0.0571], ["C", 0.1667, 0.5, 0.0716], ["C", 0.3333, 0.8333, 0.0716], ["C", 0.1667, 1.0, 0.0716], ["C", 0.3333, 0.3333, 0.0716], ["C", 0.5, 0.6667, 0.0716], ["C", 0.5, 0.1667, 0.0716], ["C", 0.6667, 0.5, 0.0716], ["C", 0.8333, 0.8333, 0.0716], ["C", 0.6667, 1.0, 0.0716], ["C", 0.8333, 0.3333, 0.0716], ["C", 0.0, 0.6667, 0.0716], ["C", 0.0, 0.1667, 0.0716], ["Si", 0.1667, 0.5, 0.1148], ["Si", 0.3333, 0.8333, 0.1148], ["Si", 0.1667, 1.0, 0.1148], ["Si", 0.3333, 0.3333, 0.1148], ["Si", 0.5, 0.6667, 0.1148], ["Si", 0.5, 0.1667, 0.1148], ["Si", 0.6667, 0.5, 0.1148], ["Si", 0.8333, 0.8333, 0.1148], ["Si", 0.6667, 1.0, 0.1148], ["Si", 0.8333, 0.3333, 0.1148], ["Si", 0.0, 0.6667, 0.1148], ["Si", 0.0, 0.1667, 0.1148], ["C", 0.1667, 0.6667, 0.1292], ["C", 0.3333, 0.0, 0.1292], ["C", 0.1667, 0.1667, 0.1292], ["C", 0.3333, 0.5, 0.1292], ["C", 0.5, 0.8333, 0.1292], ["C", 0.5, 0.3333, 0.1292], ["C", 0.6667, 0.6667, 0.1292], ["C", 0.8333, 0.0, 0.1292], ["C", 0.6667, 0.1667, 0.1292], ["C", 0.8333, 0.5, 0.1292], ["C", 0.0, 0.8333, 0.1292], ["C", 0.0, 0.3333, 0.1292], ["Si", 0.1667, 0.6667, 0.1722], ["Si", 0.3333, 0.0, 0.1722], ["Si", 0.1667, 0.1667, 0.1722], ["Si", 0.3333, 0.5, 0.1722], ["Si", 0.5, 0.8333, 0.1722], ["Si", 0.5, 0.3333, 0.1722], ["Si", 0.6667, 0.6667, 0.1722], ["Si", 0.8333, 0.0, 0.1722], ["Si", 0.6667, 0.1667, 0.1722], ["Si", 0.8333, 0.5, 0.1722], ["Si", 0.0, 0.8333, 0.1722], ["Si", 0.0, 0.3333, 0.1722], ["C", 1.0, 0.5, 0.1864], ["C", 0.1667, 0.8333, 0.1864], ["C", 0.0, 0.0, 0.1864], ["C", 0.1667, 0.3333, 0.1864], ["C", 0.3333, 0.6667, 0.1864], ["C", 0.3333, 0.1667, 0.1864], ["C", 0.5, 0.5, 0.1864], ["C", 0.6667, 0.8333, 0.1864], ["C", 0.5, 1.0, 0.1864], ["C", 0.6667, 0.3333, 0.1864], ["C", 0.8333, 0.6667, 0.1864], ["C", 0.8333, 0.1667, 0.1864], ["Si", 1.0, 0.5, 0.2296], ["Si", 0.1667, 0.8333, 0.2296], ["Si", 0.0, 0.0, 0.2296], ["Si", 0.1667, 0.3333, 0.2296], ["Si", 0.3333, 0.6667, 0.2296], ["Si", 0.3333, 0.1667, 0.2296], ["Si", 0.5, 0.5, 0.2296], ["Si", 0.6667, 0.8333, 0.2296], ["Si", 0.5, 1.0, 0.2296], ["Si", 0.6667, 0.3333, 0.2296], ["Si", 0.8333, 0.6667, 0.2296], ["Si", 0.8333, 0.1667, 0.2296], ["C", 0.1667, 0.6667, 0.244], ["C", 0.3333, 0.0, 0.244], ["C", 0.1667, 0.1667, 0.244], ["C", 0.3333, 0.5, 0.244], ["C", 0.5, 0.8333, 0.244], ["C", 0.5, 0.3333, 0.244], ["C", 0.6667, 0.6667, 0.244], ["C", 0.8333, 0.0, 0.244], ["C", 0.6667, 0.1667, 0.244], ["C", 0.8333, 0.5, 0.244], ["C", 0.0, 0.8333, 0.244], ["C", 0.0, 0.3333, 0.244], ["H", 0.1667, 0.6667, 0.2684], ["H", 0.3333, 0.0, 0.2684], ["H", 0.1667, 0.1667, 0.2684], ["H", 0.3333, 0.5, 0.2684], ["H", 0.5, 0.8333, 0.2684], ["H", 0.5, 0.3333, 0.2684], ["H", 0.6667, 0.6667, 0.2684], ["H", 0.8333, 0.0, 0.2684], ["H", 0.6667, 0.1667, 0.2684], ["H", 0.8333, 0.5, 0.2684], ["H", 0.0, 0.8333, 0.2684], ["H", 0.0, 0.3333, 0.2684], ["Sc", 0.0896, 0.3088, 0.741], ["O", 0.8181, 0.6704, 0.6627], ["O", 0.9412, 0.0, 0.9002], ["O", 0.1586, 0.8442, 0.6659], ["O", 0.8456, 0.3324, 0.8448], ["Sc", 0.8086, 0.865, 0.6948], ["Sn", 0.4827, 0.835, 0.9337], ["O", 0.4829, 0.6481, 0.9154], ["O", 0.5929, 0.127, 0.837], ["O", 0.1195, 0.5531, 0.8408], ["O", 0.0219, 0.735, 0.8493], ["O", 0.6464, 0.9674, 0.9061], ["Sn", 0.4928, 0.9653, 0.8074], ["O", 0.0807, 0.0319, 0.7926], ["O", 0.034, 0.7119, 0.7856], ["O", 0.3305, 0.7825, 0.7841], ["Sn", 0.1794, 0.75, 0.8183], ["O", 0.8173, 0.8345, 0.8398], ["O", 0.2103, 0.2192, 0.9122], ["O", 0.4949, 0.3588, 0.7139], ["O", 0.2962, 0.9722, 0.8133], ["O", 0.5666, 0.1408, 0.7756], ["O", 0.6724, 0.3418, 0.6619], ["O", 0.7232, 0.4914, 0.8419], ["O", 0.4388, 0.5609, 0.8543], ["Sn", 0.9179, 0.5415, 0.7559], ["O", 0.2793, 0.4801, 0.7202], ["O", 0.5151, 0.4149, 0.9149], ["O", 0.6724, 0.3346, 0.9614], ["O", 0.8422, 0.8337, 0.7732], ["O", 0.223, 0.4575, 0.783], ["Sc", 0.1161, 0.697, 0.9317], ["Sn", 0.3613, 0.4505, 0.813], ["Sn", 0.5036, 0.8562, 0.6891], ["O", 0.0894, 0.5236, 0.7393], ["Sc", 0.7251, 0.1411, 0.8739], ["O", 0.8098, 0.4515, 0.714], ["Sn", 0.5113, 0.2262, 0.9292], ["O", 0.1275, 0.0495, 0.86], ["O", 0.0614, 0.828, 0.9102], ["Sc", 0.8388, 0.0352, 0.9328], ["O", 0.4999, 0.0023, 0.6618], ["Sc", 0.0598, 0.887, 0.757], ["O", 0.8999, 0.2376, 0.7223], ["O", 0.345, 0.1825, 0.9629], ["Sc", 0.0734, 0.2079, 0.8796], ["O", 0.6671, 0.84, 0.9602], ["O", 0.5699, 0.6038, 0.8052], ["Sc", 0.4743, 0.1767, 0.7372], ["Sc", 0.6786, 0.3186, 0.8101], ["Sc", 0.1736, 0.0262, 0.9313], ["O", 0.5069, 0.0032, 0.9614], ["Sn", 0.6509, 0.6212, 0.932], ["O", 0.9811, 0.9385, 0.7202], ["Sn", 0.3219, 0.4202, 0.9285], ["O", 0.9917, 0.4939, 0.6647], ["O", 0.669, 0.9605, 0.7909], ["O", 0.0022, 0.5156, 0.9622], ["O", 0.9624, 0.5301, 0.9045], ["Sc", 0.73, 0.094, 0.7498], ["O", 0.3173, 0.173, 0.6637], ["Sn", 0.3095, 0.6368, 0.7515], ["O", 0.301, 0.7554, 0.9062], ["Sn", 0.2376, 0.1207, 0.8227], ["O", 0.5111, 0.6916, 0.7526], ["Sn", 0.156, 0.0245, 0.6929], ["O", 0.2027, 0.4457, 0.8944], ["O", 0.3281, 0.6879, 0.9628], ["O", 0.685, 0.265, 0.9035], ["O", 0.333, 0.7798, 0.7172], ["O", 0.6506, 0.8284, 0.6611], ["Sn", 0.8688, 0.9882, 0.8044], ["O", 0.8973, 0.1272, 0.8398], ["O", 0.8237, 0.1595, 0.6607], ["O", 0.1704, 0.855, 0.9633], ["O", 0.7083, 0.6701, 0.7167], ["O", 0.996, 0.0136, 0.9614], ["O", 0.2692, 0.0196, 0.7305], ["O", 0.8143, 0.6648, 0.9602], ["Sn", 0.3299, 0.3718, 0.6912], ["O", 0.9077, 0.2214, 0.9035], ["Sn", 0.655, 0.6335, 0.8484], ["O", 0.9903, 0.9931, 0.6622], ["Sn", 0.3057, 0.6329, 0.8722], ["O", 0.6805, 0.9337, 0.7163], ["O", 0.178, 0.3489, 0.6612], ["Sn", 0.6636, 0.6525, 0.7625], ["O", 0.838, 0.1838, 0.9629], ["O", 0.3383, 0.6872, 0.663], ["O", 0.9394, 0.175, 0.777], ["O", 0.4903, 0.5157, 0.9647], ["Sc", 0.8619, 0.347, 0.9321], ["Sn", 0.9141, 0.5251, 0.8619], ["O", 0.714, 0.4966, 0.7699], ["Sn", 0.9633, 0.859, 0.8752], ["O", 0.6203, 0.1504, 0.7161], ["Sc", 0.1269, 0.6666, 0.6966], ["O", 0.4198, 0.2956, 0.8087], ["O", 0.0213, 0.7188, 0.7263], ["O", 0.5049, 0.4991, 0.6625], ["O", 0.8708, 0.3832, 0.7874], ["O", 0.1802, 0.2964, 0.8336], ["O", 0.1759, 0.207, 0.7148], ["Sc", 0.9949, 0.3207, 0.8146], ["O", 0.1774, 0.362, 0.9624], ["Sn", 0.6776, 0.505, 0.6908], ["Sn", 0.8018, 0.2866, 0.6899], ["O", 0.3732, 0.8006, 0.8423], ["O", 0.7569, 0.6814, 0.8904], ["O", 0.3556, 0.0573, 0.9107]]}, "structure_after_r2scan": {"lattice_angstrom": [[9.228, 5.328, 0.0], [-9.228, 5.328, 0.0], [0.0, 0.0, 43.861]], "sites_fractional": [["Si", 0.9994, 0.4949, 0.6267], ["Si", 0.1649, 0.8309, 0.6269], ["Si", 0.9976, 0.9959, 0.625], ["Si", 0.1683, 0.3324, 0.6254], ["Si", 0.3342, 0.6673, 0.6258], ["Si", 0.3294, 0.1622, 0.6251], ["Si", 0.5008, 0.4975, 0.6246], ["Si", 0.663, 0.8291, 0.6236], ["Si", 0.4996, 0.9969, 0.6248], ["Si", 0.6674, 0.3291, 0.6236], ["Si", 0.8313, 0.6634, 0.6253], ["Si", 0.8327, 0.1616, 0.6235], ["C", 0.1649, 0.6643, 0.6122], ["C", 0.3314, 0.9969, 0.6116], ["C", 0.1646, 0.1637, 0.6107], ["C", 0.3352, 0.5004, 0.6111], ["C", 0.4987, 0.8314, 0.6099], ["C", 0.4986, 0.3292, 0.6111], ["C", 0.6659, 0.6635, 0.6104], ["C", 0.8319, 0.9951, 0.6102], ["C", 0.6658, 0.1634, 0.61], ["C", 0.8339, 0.4979, 0.6111], ["C", 0.9992, 0.8297, 0.6113], ["C", 0.0004, 0.331, 0.611], ["Si", 0.166, 0.6663, 0.5683], ["Si", 0.3325, 0.9992, 0.5679], ["Si", 0.166, 0.1659, 0.5677], ["Si", 0.334, 0.5005, 0.5678], ["Si", 0.4995, 0.8328, 0.5673], ["Si", 0.4994, 0.3323, 0.5675], ["Si", 0.6663, 0.666, 0.5673], ["Si", 0.8333, 0.9991, 0.5673], ["Si", 0.6663, 0.166, 0.5672], ["Si", 0.834, 0.5, 0.5677], ["Si", 1.0, 0.8324, 0.5679], ["Si", 0.0004, 0.3333, 0.5678], ["C", 0.1667, 0.5, 0.5532], ["C", 0.3333, 0.8333, 0.5532], ["C", 0.1667, 1.0, 0.5532], ["C", 0.3333, 0.3333, 0.5532], ["C", 0.5, 0.6667, 0.5532], ["C", 0.5, 0.1667, 0.5532], ["C", 0.6667, 0.5, 0.5532], ["C", 0.8333, 0.8333, 0.5532], ["C", 0.6667, 1.0, 0.5532], ["C", 0.8333, 0.3333, 0.5532], ["C", 0.0, 0.6667, 0.5532], ["C", 0.0, 0.1667, 0.5532], ["Si", 0.1667, 0.5, 0.51], ["Si", 0.3333, 0.8333, 0.51], ["Si", 0.1667, 1.0, 0.51], ["Si", 0.3333, 0.3333, 0.51], ["Si", 0.5, 0.6667, 0.51], ["Si", 0.5, 0.1667, 0.51], ["Si", 0.6667, 0.5, 0.51], ["Si", 0.8333, 0.8333, 0.51], ["Si", 0.6667, 1.0, 0.51], ["Si", 0.8333, 0.3333, 0.51], ["Si", 0.0, 0.6667, 0.51], ["Si", 0.0, 0.1667, 0.51], ["C", 0.1667, 0.6667, 0.4956], ["C", 0.3333, 0.0, 0.4956], ["C", 0.1667, 0.1667, 0.4956], ["C", 0.3333, 0.5, 0.4956], ["C", 0.5, 0.8333, 0.4956], ["C", 0.5, 0.3333, 0.4956], ["C", 0.6667, 0.6667, 0.4956], ["C", 0.8333, 0.0, 0.4956], ["C", 0.6667, 0.1667, 0.4956], ["C", 0.8333, 0.5, 0.4956], ["C", 0.0, 0.8333, 0.4956], ["C", 0.0, 0.3333, 0.4956], ["Si", 0.1667, 0.6667, 0.4526], ["Si", 0.3333, 0.0, 0.4526], ["Si", 0.1667, 0.1667, 0.4526], ["Si", 0.3333, 0.5, 0.4526], ["Si", 0.5, 0.8333, 0.4526], ["Si", 0.5, 0.3333, 0.4526], ["Si", 0.6667, 0.6667, 0.4526], ["Si", 0.8333, 0.0, 0.4526], ["Si", 0.6667, 0.1667, 0.4526], ["Si", 0.8333, 0.5, 0.4526], ["Si", 0.0, 0.8333, 0.4526], ["Si", 0.0, 0.3333, 0.4526], ["C", 1.0, 0.5, 0.4384], ["C", 0.1667, 0.8333, 0.4384], ["C", 0.0, 0.0, 0.4384], ["C", 0.1667, 0.3333, 0.4384], ["C", 0.3333, 0.6667, 0.4384], ["C", 0.3333, 0.1667, 0.4384], ["C", 0.5, 0.5, 0.4384], ["C", 0.6667, 0.8333, 0.4384], ["C", 0.5, 1.0, 0.4384], ["C", 0.6667, 0.3333, 0.4384], ["C", 0.8333, 0.6667, 0.4384], ["C", 0.8333, 0.1667, 0.4384], ["Si", 1.0, 0.5, 0.3952], ["Si", 0.1667, 0.8333, 0.3952], ["Si", 0.0, 0.0, 0.3952], ["Si", 0.1667, 0.3333, 0.3952], ["Si", 0.3333, 0.6667, 0.3952], ["Si", 0.3333, 0.1667, 0.3952], ["Si", 0.5, 0.5, 0.3952], ["Si", 0.6667, 0.8333, 0.3952], ["Si", 0.5, 1.0, 0.3952], ["Si", 0.6667, 0.3333, 0.3952], ["Si", 0.8333, 0.6667, 0.3952], ["Si", 0.8333, 0.1667, 0.3952], ["C", 0.1667, 0.6667, 0.3808], ["C", 0.3333, 0.0, 0.3808], ["C", 0.1667, 0.1667, 0.3808], ["C", 0.3333, 0.5, 0.3808], ["C", 0.5, 0.8333, 0.3808], ["C", 0.5, 0.3333, 0.3808], ["C", 0.6667, 0.6667, 0.3808], ["C", 0.8333, 0.0, 0.3808], ["C", 0.6667, 0.1667, 0.3808], ["C", 0.8333, 0.5, 0.3808], ["C", 0.0, 0.8333, 0.3808], ["C", 0.0, 0.3333, 0.3808], ["H", 0.1667, 0.6667, 0.3564], ["H", 0.3333, 0.0, 0.3564], ["H", 0.1667, 0.1667, 0.3564], ["H", 0.3333, 0.5, 0.3564], ["H", 0.5, 0.8333, 0.3564], ["H", 0.5, 0.3333, 0.3564], ["H", 0.6667, 0.6667, 0.3564], ["H", 0.8333, 0.0, 0.3564], ["H", 0.6667, 0.1667, 0.3564], ["H", 0.8333, 0.5, 0.3564], ["H", 0.0, 0.8333, 0.3564], ["H", 0.0, 0.3333, 0.3564], ["Si", 0.0016, 0.5027, 0.9997], ["Si", 0.1675, 0.8353, 0.0003], ["Si", 0.0009, 0.0013, 0.9989], ["Si", 0.1672, 0.3362, 1.0], ["Si", 0.333, 0.6704, 0.0002], ["Si", 0.3355, 0.1707, 0.0002], ["Si", 0.4976, 0.503, 0.0011], ["Si", 0.668, 0.8371, 0.9999], ["Si", 0.5017, 0.0026, 0.9996], ["Si", 0.6689, 0.3344, 0.9996], ["Si", 0.8286, 0.6659, 0.998], ["Si", 0.8352, 0.1689, 0.0002], ["C", 0.1667, 0.6684, 0.0145], ["C", 0.3351, 0.0031, 0.014], ["C", 0.1675, 0.1684, 0.0139], ["C", 0.3325, 0.5029, 0.0146], ["C", 0.5012, 0.836, 0.014], ["C", 0.5025, 0.337, 0.0139], ["C", 0.6661, 0.6692, 0.0137], ["C", 0.8348, 0.0018, 0.014], ["C", 0.6675, 0.1682, 0.0142], ["C", 0.8336, 0.5023, 0.0132], ["C", 0.9976, 0.8324, 0.0131], ["C", 0.0006, 0.3357, 0.0142], ["Si", 0.1664, 0.6666, 0.0573], ["Si", 0.3337, 0.0006, 0.0572], ["Si", 0.1665, 0.1666, 0.0571], ["Si", 0.3329, 0.5005, 0.0575], ["Si", 0.5003, 0.8339, 0.0572], ["Si", 0.5006, 0.3338, 0.0572], ["Si", 0.6668, 0.6672, 0.0571], ["Si", 0.8336, 0.0002, 0.0571], ["Si", 0.6667, 0.1668, 0.0572], ["Si", 0.8334, 0.5006, 0.0569], ["Si", 0.999, 0.8326, 0.0567], ["Si", 0.0001, 0.3337, 0.0572], ["C", 0.1667, 0.5, 0.0716], ["C", 0.3333, 0.8333, 0.0716], ["C", 0.1667, 1.0, 0.0716], ["C", 0.3333, 0.3333, 0.0716], ["C", 0.5, 0.6667, 0.0716], ["C", 0.5, 0.1667, 0.0716], ["C", 0.6667, 0.5, 0.0716], ["C", 0.8333, 0.8333, 0.0716], ["C", 0.6667, 1.0, 0.0716], ["C", 0.8333, 0.3333, 0.0716], ["C", 0.0, 0.6667, 0.0716], ["C", 0.0, 0.1667, 0.0716], ["Si", 0.1667, 0.5, 0.1148], ["Si", 0.3333, 0.8333, 0.1148], ["Si", 0.1667, 1.0, 0.1148], ["Si", 0.3333, 0.3333, 0.1148], ["Si", 0.5, 0.6667, 0.1148], ["Si", 0.5, 0.1667, 0.1148], ["Si", 0.6667, 0.5, 0.1148], ["Si", 0.8333, 0.8333, 0.1148], ["Si", 0.6667, 1.0, 0.1148], ["Si", 0.8333, 0.3333, 0.1148], ["Si", 0.0, 0.6667, 0.1148], ["Si", 0.0, 0.1667, 0.1148], ["C", 0.1667, 0.6667, 0.1292], ["C", 0.3333, 0.0, 0.1292], ["C", 0.1667, 0.1667, 0.1292], ["C", 0.3333, 0.5, 0.1292], ["C", 0.5, 0.8333, 0.1292], ["C", 0.5, 0.3333, 0.1292], ["C", 0.6667, 0.6667, 0.1292], ["C", 0.8333, 0.0, 0.1292], ["C", 0.6667, 0.1667, 0.1292], ["C", 0.8333, 0.5, 0.1292], ["C", 0.0, 0.8333, 0.1292], ["C", 0.0, 0.3333, 0.1292], ["Si", 0.1667, 0.6667, 0.1722], ["Si", 0.3333, 0.0, 0.1722], ["Si", 0.1667, 0.1667, 0.1722], ["Si", 0.3333, 0.5, 0.1722], ["Si", 0.5, 0.8333, 0.1722], ["Si", 0.5, 0.3333, 0.1722], ["Si", 0.6667, 0.6667, 0.1722], ["Si", 0.8333, 0.0, 0.1722], ["Si", 0.6667, 0.1667, 0.1722], ["Si", 0.8333, 0.5, 0.1722], ["Si", 0.0, 0.8333, 0.1722], ["Si", 0.0, 0.3333, 0.1722], ["C", 1.0, 0.5, 0.1864], ["C", 0.1667, 0.8333, 0.1864], ["C", 0.0, 0.0, 0.1864], ["C", 0.1667, 0.3333, 0.1864], ["C", 0.3333, 0.6667, 0.1864], ["C", 0.3333, 0.1667, 0.1864], ["C", 0.5, 0.5, 0.1864], ["C", 0.6667, 0.8333, 0.1864], ["C", 0.5, 1.0, 0.1864], ["C", 0.6667, 0.3333, 0.1864], ["C", 0.8333, 0.6667, 0.1864], ["C", 0.8333, 0.1667, 0.1864], ["Si", 1.0, 0.5, 0.2296], ["Si", 0.1667, 0.8333, 0.2296], ["Si", 0.0, 0.0, 0.2296], ["Si", 0.1667, 0.3333, 0.2296], ["Si", 0.3333, 0.6667, 0.2296], ["Si", 0.3333, 0.1667, 0.2296], ["Si", 0.5, 0.5, 0.2296], ["Si", 0.6667, 0.8333, 0.2296], ["Si", 0.5, 1.0, 0.2296], ["Si", 0.6667, 0.3333, 0.2296], ["Si", 0.8333, 0.6667, 0.2296], ["Si", 0.8333, 0.1667, 0.2296], ["C", 0.1667, 0.6667, 0.244], ["C", 0.3333, 0.0, 0.244], ["C", 0.1667, 0.1667, 0.244], ["C", 0.3333, 0.5, 0.244], ["C", 0.5, 0.8333, 0.244], ["C", 0.5, 0.3333, 0.244], ["C", 0.6667, 0.6667, 0.244], ["C", 0.8333, 0.0, 0.244], ["C", 0.6667, 0.1667, 0.244], ["C", 0.8333, 0.5, 0.244], ["C", 0.0, 0.8333, 0.244], ["C", 0.0, 0.3333, 0.244], ["H", 0.1667, 0.6667, 0.2684], ["H", 0.3333, 0.0, 0.2684], ["H", 0.1667, 0.1667, 0.2684], ["H", 0.3333, 0.5, 0.2684], ["H", 0.5, 0.8333, 0.2684], ["H", 0.5, 0.3333, 0.2684], ["H", 0.6667, 0.6667, 0.2684], ["H", 0.8333, 0.0, 0.2684], ["H", 0.6667, 0.1667, 0.2684], ["H", 0.8333, 0.5, 0.2684], ["H", 0.0, 0.8333, 0.2684], ["H", 0.0, 0.3333, 0.2684], ["Sc", 0.0983, 0.285, 0.7405], ["O", 0.8176, 0.6597, 0.663], ["O", 0.9308, 0.961, 0.8987], ["O", 0.1621, 0.8331, 0.6656], ["O", 0.8545, 0.2952, 0.8444], ["Sc", 0.8109, 0.8393, 0.694], ["Sn", 0.4965, 0.8339, 0.9356], ["O", 0.5241, 0.6684, 0.9124], ["O", 0.6019, 0.0929, 0.8367], ["O", 0.1137, 0.5093, 0.8355], ["O", 0.0376, 0.7053, 0.85], ["O", 0.6558, 0.965, 0.9077], ["Sn", 0.5041, 0.9308, 0.8073], ["O", 0.0941, 0.9946, 0.7933], ["O", 0.0471, 0.6798, 0.7852], ["O", 0.3406, 0.7553, 0.784], ["Sn", 0.191, 0.7124, 0.8185], ["O", 0.8277, 0.799, 0.8391], ["O", 0.1917, 0.1776, 0.9128], ["O", 0.4996, 0.3315, 0.7131], ["O", 0.3092, 0.9345, 0.8173], ["O", 0.5702, 0.1057, 0.775], ["O", 0.6771, 0.3284, 0.6617], ["O", 0.7439, 0.4571, 0.8409], ["O", 0.461, 0.5219, 0.8554], ["Sn", 0.931, 0.5109, 0.7554], ["O", 0.301, 0.4557, 0.7216], ["O", 0.51, 0.3841, 0.9158], ["O", 0.676, 0.3292, 0.9617], ["O", 0.8532, 0.8001, 0.7732], ["O", 0.236, 0.4267, 0.7833], ["Sc", 0.134, 0.6765, 0.9318], ["Sn", 0.3704, 0.4166, 0.8139], ["Sn", 0.5158, 0.856, 0.6892], ["O", 0.1044, 0.4967, 0.7392], ["Sc", 0.7298, 0.1211, 0.8749], ["O", 0.81, 0.427, 0.7144], ["Sn", 0.52, 0.1989, 0.9313], ["O", 0.135, 0.0162, 0.8609], ["O", 0.0684, 0.8007, 0.9107], ["Sc", 0.8498, 0.0202, 0.9329], ["O", 0.5011, 0.9951, 0.6619], ["Sc", 0.0673, 0.8537, 0.7559], ["O", 0.9062, 0.2207, 0.7225], ["O", 0.3438, 0.1803, 0.9624], ["Sc", 0.0701, 0.1692, 0.8776], ["O", 0.6694, 0.8447, 0.9617], ["O", 0.5808, 0.558, 0.8051], ["Sc", 0.4801, 0.1498, 0.7365], ["Sc", 0.6892, 0.284, 0.8095], ["Sc", 0.1723, 0.9948, 0.9322], ["O", 0.5092, 0.0058, 0.9615], ["Sn", 0.6509, 0.592, 0.9297], ["O", 0.9848, 0.9054, 0.7194], ["Sn", 0.3145, 0.3644, 0.9322], ["O", 0.9983, 0.4883, 0.6645], ["O", 0.6865, 0.9392, 0.7912], ["O", 0.0041, 0.5052, 0.9623], ["O", 0.9866, 0.5072, 0.9034], ["Sc", 0.7421, 0.0719, 0.7504], ["O", 0.3177, 0.1607, 0.6633], ["Sn", 0.324, 0.6108, 0.7513], ["O", 0.3229, 0.7475, 0.9061], ["Sn", 0.2484, 0.083, 0.8238], ["O", 0.5243, 0.6708, 0.7582], ["Sn", 0.1576, 0.0023, 0.6921], ["O", 0.237, 0.4348, 0.8976], ["O", 0.3329, 0.6843, 0.9627], ["O", 0.6944, 0.249, 0.9045], ["O", 0.3492, 0.7603, 0.7183], ["O", 0.6533, 0.8205, 0.6612], ["Sn", 0.8832, 0.9568, 0.8036], ["O", 0.9134, 0.0948, 0.8386], ["O", 0.827, 0.1473, 0.6603], ["O", 0.1732, 0.8387, 0.9633], ["O", 0.7073, 0.6444, 0.717], ["O", 0.0005, 0.001, 0.9617], ["O", 0.2754, 0.996, 0.7289], ["O", 0.8092, 0.6563, 0.9601], ["Sn", 0.3344, 0.346, 0.6899], ["O", 0.9201, 0.2017, 0.903], ["Sn", 0.6732, 0.5947, 0.8468], ["O", 0.9918, 0.9821, 0.6625], ["Sn", 0.3679, 0.6244, 0.8784], ["O", 0.6879, 0.9105, 0.7172], ["O", 0.1831, 0.3413, 0.662], ["Sn", 0.6729, 0.6206, 0.7626], ["O", 0.8405, 0.171, 0.9628], ["O", 0.339, 0.6848, 0.6632], ["O", 0.9558, 0.1421, 0.7755], ["O", 0.4877, 0.5084, 0.9632], ["Sc", 0.8759, 0.3326, 0.9319], ["Sn", 0.9377, 0.493, 0.8603], ["O", 0.7287, 0.4685, 0.7697], ["Sn", 0.9693, 0.8242, 0.8752], ["O", 0.6241, 0.1199, 0.7151], ["Sc", 0.1463, 0.6535, 0.6945], ["O", 0.4266, 0.2585, 0.8093], ["O", 0.0331, 0.6896, 0.7259], ["O", 0.5088, 0.4875, 0.663], ["O", 0.8741, 0.3399, 0.7851], ["O", 0.1912, 0.2646, 0.8345], ["O", 0.178, 0.1821, 0.7138], ["Sc", 0.0072, 0.2906, 0.8134], ["O", 0.1706, 0.3449, 0.9629], ["Sn", 0.6813, 0.4846, 0.6904], ["Sn", 0.8045, 0.2669, 0.6903], ["O", 0.3897, 0.7506, 0.8418], ["O", 0.7659, 0.6386, 0.8896], ["O", 0.3601, 0.0388, 0.9119]]}, "definitions": "The barrier for holes is the channel's valence edge less the insulator's, and that for electrons is the insulator's conduction edge less the channel's. By our own rule, the glass's valence edge passes over one filled level for every 20 anions, which in oxides usually puts it 0.2 to 0.7 eV under the highest, and with nitrogen can put it further. Its conduction edge passes over up to as many empty levels that are spread over fewer than ten atoms.", "run_times": ["r²SCAN and HSE06 on the channel's crystal (8 atoms): 8 s on 16 vCPUs (Intel Xeon).", "melt, quench and vibrations of the glass with PET-MAD, 6 runs (112 atoms): 2,767 to 2,899 s each on 4 vCPUs (AMD EPYC).", "r²SCAN relaxation of the glass in the DFT code, 6 runs (112 atoms): 122 to 1,559 s each on 16 vCPUs (AMD EPYC, Intel Xeon).", "levels of the glass in the DFT code, once with HSE06 and twice with dielectric-dependent PBE0, 6 runs (112 atoms): 342 to 696 s each on 16 vCPUs (AMD EPYC, Intel Xeon).", "melt and quench of the insulator on the channel with PET-MAD, 10 runs (278 atoms): 900 to 1,630 s each on 16 vCPUs (AMD EPYC, Intel Xeon).", "r²SCAN relaxation of the stack in the DFT code, 10 runs (374 atoms): 197 to 1,348 s each on 16 vCPUs (Intel Xeon)."]}